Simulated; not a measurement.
{"formula": "LaPd2As2", "space_group": "I4/mmm", "property": "Bader charges", "method": {"name": "r²SCAN, with Bader's analysis of the density", "program": "our DFT code", "known_error": "In our tests on over 100 crystals, our DFT code's and VASP's mean charges of an element differed by 0.01 e in the median, and by about 0.3 e at most, in perchlorates, where our DFT code's match a calculation with all the electrons."}, "notes": ["A Bader charge is not an oxidation state: in a salt it's usually smaller, and in an alloy it also counts how the atoms share the space.", "Our own script averages the atoms' charges, and gives any maximum of the density on a bond between two like atoms of a non-metal or metalloid to those atoms.", "Electrons between the atoms, as in an electride, count as an atom's unless the density has a maximum there.", "The remaining notes are on the crystal's structure and ground state.", "A real form can lie above another if it is made at high pressure or temperature. DFT can also misrank two forms, as r²SCAN puts rutile above anatase, and hcp Co above bcc."], "caution": "The crystal's structure or ground state is in some doubt; see the notes after the results.", "values": {"mean_charges_e": {"La": 1.62, "Pd": -0.35, "As": -0.46}, "mean_basin_volumes_Å3": {"La": 21.7, "Pd": 18.4, "As": 19.7}}, "structure": {"cell": {"a": 4.338, "c": 10.403}, "sites": [["La", "2a", 0, 0, 0], ["Pd", "4d", 0, 0.5, 0.25], ["As", "4e", 0, 0, 0.3794]], "relaxed_in": "r²SCAN", "starting_structure": "a calculated one from the Materials Project"}, "ground_state": {"method": "r²SCAN", "program": "our DFT code", "energy_above_hull_meV_per_atom": 24, "magnetic_order": "none"}, "notes_on_the_results": {"notes": ["The remaining notes are on the crystal's structure and ground state.", "The crystal lies 24 meV per atom above another structure of this formula, one built by analogy with a form of LaNi₂As₂, in space group P4/nmm."]}, "run_times": {"this_property": ["Our DFT code, r²SCAN single point with Bader charges (5 atoms, 864 k-points): 11 s on 4 vCPUs (Intel Xeon)."]}}